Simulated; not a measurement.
{"formula": "Ti(AsO4)F", "space_group": "C2/c", "property": "surface energy and band edges", "of": {"face": "(1 0 1)", "termination": "0.5 F (out of TiAsF), with O at 0.52 Å, O at 1.80 Å, TiAsF0.5 (out of TiAsF) at 1.89 Å and O at 1.98 Å beneath it as cut"}, "method": {"name": "r²SCAN on a slab, with HSE06 for the band edges that are marked so", "program": "dft", "known_error": "In our tests on ten faces, ionisation energies were on average 0.4 eV off in HSE06 and 0.8 in r²SCAN, and up to 1.1 and 1.7 too low (MgO), and seven faces' affinities 0.3 and 0.4 eV off on average, and up to 0.9 and 1.2; the surface energy is untested."}, "notes": ["The band edges are the crystal's own, and leave out the face's states in the gap.", "The cut isn't flat, but goes round some atoms.", "The cut breaks 4.2 Ti–F (1.96 Å) and 4.2 Ti–O (1.90 Å) bonds per nm², for the two new faces together.", "The slab is bare and stoichiometric. A learned potential (PET-OMat) chose its cut and starting positions, from which r²SCAN relaxed it, with its middle held. A reconstruction may have been missed.", "The remaining notes are on the crystal's structure and ground state.", "In a wide-gap oxide of Ti, V, Nb, Ta, Mo or W, the gap in r²SCAN is typically 0 to 15% below the measured edge of absorption, by our tests."], "caution": "Some of these results are doubtful; see the notes after them.", "values": {"surface_energy_J_per_m2": 0.92, "ionisation_energy_eV": 9.64, "electron_affinity_eV": 6.38, "ionisation_energy_hse06_eV": 10.59, "electron_affinity_hse06_eV": 6.03, "gap_at_face_eV": 2.03, "filled_surface_states_above_valence_top_eV": 1.22, "tensile_surface_stress_averaged_over_directions_N_per_m": 1.3, "outer_atoms_move_out_from_slab_middle_A": {"F": -0.09}}, "structure": {"cell": {"a": 7.58, "b": 7.289, "c": 7.474, "beta": 119.65}, "sites": [["Ti", "4c", 0.25, 0.25, 0], ["As", "4e", 0, 0.1342, 0.25], ["O", "8f", 0.1156, 0.2702, 0.1589], ["O", "8f", 0.1716, -0.0007, 0.9412], ["F", "4e", 0, 0.6797, 0.25]], "relaxed_in": "r²SCAN", "starting_structure": "a guess, made by putting other elements into another crystal's structure, and relaxing or resizing it with learned potentials", "slab": {"atoms": 126, "thickness_A": 17.0, "surface_cell": {"a": 7.29, "b": 13.01, "gamma": 90.0}}}, "ground_state": {"method": "r²SCAN", "program": "dft", "energy_above_hull_meV_per_atom": 0, "magnetic_order": "none"}, "notes_on_the_results": {"notes": ["The surface stress isn't converged with thickness: a thinner slab gives 1.0 N/m."]}, "run_times": {"this_property": ["The learned potential PET-OMat, first guess at the structure, which DFT may not use (14 atoms): 10 s on 4 vCPUs (AMD EPYC).", "The learned potential PET-OMat, screening and relaxations of candidate slabs, 4 runs (at most 128 atoms): from 2.7 min (1 face) to 16 min (13 faces) on 16 vCPUs (AMD EPYC), summing to 28 min.", "r²SCAN relaxation in a fixed cell, 6 runs (cell with vacuum): from 36 s (56 atoms, 8 k-points, 9 steps) to 99 s (126 atoms, 6 k-points, 8 steps) on 16 vCPUs, summing to 6.2 min.", "r²SCAN single point, 11 runs: from 14 s (56 atoms, 6 k-points, cell with vacuum) to 3.9 min (70 atoms, 88 k-points, cell with vacuum) on 16 vCPUs (AMD EPYC), summing to 8.8 min.", "r²SCAN single point, 4 runs (14 atoms): from 10 s to 18 s (both of those: 60 k-points) on 4 vCPUs, summing to 61 s.", "r²SCAN single point with band energies, 3 runs (cell with vacuum): from 61 s (70 atoms, 12 k-points, bands at 29 k-points) to 2.4 min (126 atoms, 6 k-points, bands at 17 k-points) on 16 vCPUs (AMD EPYC), summing to 4.7 min.", "r²SCAN single point with band energies, 2 runs (14 atoms, bands at 1 k-point): 8 s (45 k-points) and 13 s (32 k-points) on 4 vCPUs.", "HSE06 single point with band energies (14 atoms, 32 k-points, bands at 2 k-points): 14 s on 16 vCPUs (AMD EPYC).", "HSE06 single point, 2 runs (cell with vacuum): 72 s (84 atoms, 2 k-points) and 93 s (56 atoms, 6 k-points) on 16 vCPUs (AMD EPYC).", "Together these used 14 vCPU-hours.", "These runs were for 4 cuts of its faces together."]}}